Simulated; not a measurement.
{"step": "AlH2(iPr-amd)* → AlH2* + iPr-amd*", "abbreviations": {"iPr-amd": "N,N'-diisopropylacetamidinate, C8H17N2"}, "face": "NiAl(100)", "about": "Part of a network of reactions for the thermal atomic layer deposition of NiAl on itself. The slab was cut from the crystal at rev-vdW-DF2's lattice (a = 2.881 Å), and is 8.6 Å thick, with its lowest 57% of atoms held and Al outermost. In rev-vdW-DF2 its surface energy is 26% above that of the lowest face that was tried, (110), at chemical potentials midway between those of the film's equilibria with its two neighbouring solids. In rev-vdW-DF2's tests of this slab with Cl, CO and an adatom, a finer k-mesh than the energies' moved an energy of adsorption by up to 0.02 eV (1.4%), a wider cell (where the site was the same) by 0.007 eV (0.4%), and more held layers by 0.03 eV (1.9%), where the percentages are of those energies' mean size.", "method": "Plane-wave PAW DFT in our DFT code. rev-vdW-DF2 made the structures and vibrations, from starts that learned potentials proposed, and r²SCAN+rVV10, optB88-vdW and RPBE are single points on those structures. optB88-vdW is close kin to rev-vdW-DF2, so their agreement shows little, and RPBE has no dispersion, so it binds large fragments too weakly. A star marks what is adsorbed. Each fragment is alone in its cell on a clean face, where a film that grows is crowded and rough. Energies are electronic, with no zero-point energy unless they say so. The slab is Al72Ni54, with its lowest 72 atoms held, in a cell of 1.49 nm² by 27.5 Å, with a dipole correction. Its k-mesh is 2×2 shifted for structures and 3×3 shifted for energies, which are extrapolated from a Gaussian smearing of 0.2 eV. Each energy had a search for lower electronic states. rev-vdW-DF2's also tested for a magnet, and the other methods have spin only where it found one. Wavenumbers are with the slab held still, so by the reduced mass the stretch of a bond to one of its atoms is too low, by up to about half where that atom is much the lighter. Reactants and products are each at their lowest found, and apart, from runs that aren't among those timed here. Free molecules and solids were relaxed in rev-vdW-DF2 too, in cells and meshes of their own, and each method has one cutoff for them and the slab. Atoms count as bonded within 1.22 times the sum of their covalent radii plus 0.1 Å, and hollows of different stacking aren't told apart.", "search": "The learned potential PET-MAD began 32 scans, and refined the lowest, which it also tried at 24 other places. Another learned potential climbed from 32 copies of the lowest tops. A second search began from a low pose of AlH2(iPr-amd)* that DFT had relaxed. DFT tried 5 of the lowest paths, and a lower one may exist. Moves between sites and conformers are taken to be faster than the step. One calculator jumped between all these structures, which is the likely cause of any warning on its trajectory's energy.", "known_errors": ["Against 15 barriers of small molecules on Ru, Rh, Ir and NiAl, derived from measurements (three are those of functionals that match molecular beams, one of them RPBE), the mean absolute error was 0.41 eV (46% of the mean size) in rev-vdW-DF2, 0.50 (55%) in r²SCAN+rVV10, 0.35 (39%) in optB88-vdW and 0.16 (18%) in RPBE. On average rev-vdW-DF2 put the 7 from the gas 0.56 eV (77%) too low, the 5 splittings on the surface 0.29 eV (31%) too low and the 3 recombinations 0.28 eV (22%) too high. In rev-vdW-DF2, 29 differences between them of over 0.2 eV (0.87 on average) were 58% off, and 86% had the right sign. So rev-vdW-DF2 missed our pass mark (0.2 eV and 25%, with differences under 50% off and 85% right in sign). RPBE met it. Trends between faces are barely tested. No measured case had a halogen, a precursor or a large ligand, or was on Mo or a silicide.", "In all 26 whole reactions that were checked against tabulated enthalpies (of metal halides, carbonyls and RuO₄), all four methods put the way from the gaseous precursor to the film too far uphill, by a mean 1.6 to 1.9 eV a molecule (47% to 57% of the mean size). Their spread doesn't show this error, and how it's shared among the steps is unknown.", "A random 162 steps were searched again on PET-MAD alone, about three times as hard and from another seed. In rev-vdW-DF2 its top was over 0.1 eV lower (about 14% of a typical barrier) in 24, and that much higher in 11. Only 10 of the lower ones were converged saddles that lead to the products, and those were at most 0.5 eV lower.", "As a test of the program alone, VASP made r²SCAN+rVV10 single points on the same structures for 1099 steps of smaller fragments without spin. Its barriers differed from our DFT code's by a mean 0.004 eV (0.6% of their mean size), and by at most 0.03."], "outcome": "The top is a saddle that was converged on DFT's forces, with a negative curvature along its mode. DFT relaxations from its two sides gave the structures before and after it. Those could stop at 0.05 eV/Å, so either may be a shelf and no true minimum.", "top_above_the_reactants_eV": {"rev-vdW-DF2": 0.6, "r²SCAN+rVV10": 0.7, "optB88-vdW": 0.62, "RPBE": 0.31, "range": "0.39 eV, 70% of their mean size (0.10 eV without RPBE)"}, "top_above_the_free_molecule_eV": {"rev-vdW-DF2": -2.44, "r²SCAN+rVV10": -2.67, "optB88-vdW": -2.54, "RPBE": -0.52, "range": "2.15 eV, 105% of their mean size (0.23 eV without RPBE)", "signs": "agree"}, "reaction_energy_eV": {"rev-vdW-DF2": -0.21, "r²SCAN+rVV10": -0.18, "optB88-vdW": -0.18, "RPBE": -0.84, "range": "0.66 eV, 187% of their mean size (0.03 eV without RPBE)", "signs": "agree"}, "rates": {"about": "By transition-state theory, at kT/h over the highest in free energy of the top and the two sides, with no tunnelling, diffusion or count of equivalent paths. Where two fragments meet, a constant is per site, and is to be multiplied by both coverages. The adsorbate's atoms vibrate harmonically on a rigid slab, with imaginary modes and those under 50 cm⁻¹ raised to that, which understates the entropy of what is loosely bound.", "°C": [200, 300, 400], "forward": {"rev-vdW-DF2_zero_point_change_to_the_top_eV": 0.04, "rev-vdW-DF2_prefactor_over_the_top_at_300_°C_per_s": "4.7e+13", "log10_rate_constant_per_s": {"rev-vdW-DF2": [6.8, 8.0, 8.9], "r²SCAN+rVV10": [5.8, 7.2, 8.2], "optB88-vdW": [6.6, 7.9, 8.8], "RPBE": [9.9, 10.6, 11.1], "range": [4.1, 3.4, 2.9], "range_without_RPBE": [1.0, 0.8, 0.7]}}, "backward": {"rev-vdW-DF2_zero_point_change_to_the_top_eV": 0.01, "rev-vdW-DF2_prefactor_over_the_top_at_300_°C_per_s": "6.3e+11", "log10_rate_constant_per_s": {"rev-vdW-DF2": [3.0, 4.5, 5.6], "r²SCAN+rVV10": [2.3, 4.0, 5.1], "optB88-vdW": [3.2, 4.6, 5.7], "RPBE": [-0.6, 1.6, 3.1], "range": [3.8, 3.0, 2.6], "range_without_RPBE": [0.9, 0.6, 0.6]}}, "from_the_gas": {"about": "Of an ideal gas that is trapped at every collision, and then either leaves or takes this step, on 15 sites a nm².", "collisions_per_site_and_s_at_10_Pa": [6200.0, 5600.0, 5200.0], "log10_chance_per_collision": {"rev-vdW-DF2": [0.0, 0.0, 0.0], "r²SCAN+rVV10": [0.0, 0.0, 0.0], "optB88-vdW": [0.0, 0.0, 0.0], "RPBE": [-2.3, -3.2, -3.7], "range": [2.3, 3.2, 3.7], "range_without_RPBE": [0.0, 0.0, 0.0]}}}, "in_rev-vdW-DF2": {"apart": {"AlH2(iPr-amd)*": "Al to 3 Al; C to 1 Al; N to 2 Al; N to 1 Al; H to 1 Al", "AlH2*": "Al to 4 Al; H to 1 Al", "iPr-amd*": "N to 1 Al (×2)"}, "along_the_path": {"before": {"eV_against_the_top_on_the_structures_mesh": -0.01, "parting_Al1–N18_Å": 2.23, "bonded": "Al to 2 Al; N to 1 Al (×2); H to 1 Al"}, "top": {"eV_against_the_top_on_the_structures_mesh": 0.0, "parting_Al1–N18_Å": 2.48, "bonded": "Al to 2 Al; N to 1 Al (×2); H to 1 Al"}, "after": {"eV_against_the_top_on_the_structures_mesh": -0.83, "parting_Al1–N18_Å": 4.56, "bonded": "Al to 4 Al; N to 1 Al (×2); H to 1 Al"}}, "at_the_top": {"bonds_to_the_slab_Å": {"Al1–Al(s)": [2.48, 2.9], "N7–Al(s)": [1.99], "N18–Al(s)": [2.03], "H30–Al(s)": [1.71]}, "own_bonds_Å": {"C2–C6": 1.51, "C6–N7": 1.33, "N7–C8": 1.5, "C8–C10": 1.53, "C8–C14": 1.53, "Al1–N18": 2.48, "C6–N18": 1.37, "N18–C19": 1.51, "C19–C21": 1.53, "C19–C25": 1.53, "Al1–H29": 1.6, "Al1–H30": 1.79}, "bader_charge_e": -1.72, "bader_charges_e": {"Al1": 0.96, "C2": 0.02, "C6": 0.94, "N7": -1.34, "C8": 0.31, "C10": 0.02, "C14": 0.01, "N18": -1.38, "C19": 0.28, "C21": 0.01, "C25": 0.01}, "work_function_eV": {"clean": 4.24, "with_it": 3.36}, "largest_move_of_a_slab_atom_Å": 0.15, "wavenumbers_cm-1": "79i 54 58 69 85 116 120 144 147 153 171 185 195 217 230 244 275 282 290 314 329 402 408 420 429 449 479 529 559 572 591 706 751 795 862 894 900 906 932 934 992 1004 1012 1086 1105 1109 1117 1119 1145 1157 1265 1267 1287 1327 1344 1350 1359 1370 1372 1396 1409 1421 1424 1428 1433 1435 1442 1445 1451 1458 1465 1481 1805 2744 2754 2925 2926 2935 2942 2972 2983 2988 2993 3005 3017 3021 3022 3024 3081 3121", "structure_Å": "Al1 0.00 0.00 2.18; C2 1.72 2.51 4.22; H3 0.81 2.86 4.71; H4 2.03 1.59 4.71; H5 2.50 3.27 4.38; C6 1.50 2.32 2.75; N7 0.69 3.12 2.07; C8 -0.12 4.17 2.76; H9 -0.56 4.74 1.90; C10 -1.34 3.62 3.51; H11 -1.95 3.00 2.83; H12 -1.08 3.01 4.38; H13 -1.95 4.46 3.85; C14 0.66 5.24 3.53; H15 0.87 4.97 4.57; H16 1.62 5.47 3.03; H17 0.07 6.17 3.53; N18 2.13 1.28 2.11; C19 3.25 0.52 2.80; H20 3.74 0.02 1.94; C21 2.82 -0.64 3.70; H22 2.18 -1.34 3.15; H23 2.30 -0.33 4.61; H24 3.73 -1.19 3.99; C25 4.35 1.39 3.41; H26 5.30 0.84 3.34; H27 4.48 2.33 2.84; H28 4.18 1.64 4.46; H29 -0.19 0.14 3.77; H30 -1.40 1.01 1.70; Al(s) -1.58 1.08 -0.01; Al(s) 0.47 -1.04 -0.03; Al(s) 0.48 3.15 0.09; Al(s) 2.41 1.13 0.10"}}, "notes": ["Whatever has over nine atoms other than H is in a wider cell than the rest. Each energy is taken against its own cell's clean slab.", "No barrier was sought between the gas and its adsorbed state."], "run_times": ["a search for a fragment's poses with the learned potential PET-MAD (156 atoms): 1,797 s on 16 vCPUs (Intel Xeon).", "a search for a step's saddles with the learned potential PET-MAD, 2 runs (156 atoms): 2,008 to 5,267 s each on 16 vCPUs (AMD EPYC, Intel Xeon).", "rev-vdW-DF2 search for a saddle and its ends in our DFT code, with the learned potential PET-MAD choosing the steps, 3 runs (156 atoms): 775 to 1,600 s each on 16 vCPUs (AMD EPYC).", "rev-vdW-DF2 relaxation of a slab in our DFT code (126 atoms): 69 s on 16 vCPUs (Intel Xeon).", "rev-vdW-DF2 single point on a slab in our DFT code, with a search for lower electronic states, 3 runs (126 to 156 atoms): 41 to 721 s each on 16 vCPUs (AMD EPYC).", "r²SCAN+rVV10 single point on a slab in our DFT code, with a search for lower electronic states, 2 runs (126 to 156 atoms): 311 to 432 s each on 16 vCPUs (Intel Xeon).", "optB88-vdW single point on a slab in our DFT code, with a search for lower electronic states, 2 runs (126 to 156 atoms): 98 to 259 s each on 16 vCPUs (AMD EPYC, Intel Xeon).", "RPBE single point on a slab in our DFT code, with a search for lower electronic states, 2 runs (126 to 156 atoms): 160 to 196 s each on 16 vCPUs (Intel Xeon).", "searches for saddles and their ends with a learned potential, and not DFT (156 atoms): 20 s on one shared H100.", "rev-vdW-DF2 force constants of an adsorbate by finite differences in our DFT code, 5 runs (156 atoms): 1,081 to 1,870 s each on 16 vCPUs (AMD EPYC, Intel Xeon)."]}